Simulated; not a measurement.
{"formula": "Ca3CdBr6Cl2", "space_group": "C2/m", "property": "electric field gradients and quadrupole couplings", "method": {"name": "r²SCAN+rVV10", "program": "dft", "known_error": "In our tests on 74 crystals, 83 quadrupole couplings of various elements lay typically 10% from the measured ones, and within 25% four times in five, though small ones can be far off."}, "notes": ["The gradients are for atoms at rest. Vzz is the tensor's principal value of largest size. A coupling is the size of eQVzz/h, for the isotope's tabulated quadrupole moment Q (Stone, IAEA, INDC(NDS)-0833, 2021). A site's number counts its element's sites in the structure's order.", "The remaining notes are on the crystal's structure and ground state.", "The gap of a halide in r²SCAN+rVV10 is typically 25 to 35% too narrow, by our tests."], "caution": "Some of these results are doubtful; see the notes after them.", "values": {"sites": {"Ca1": {"Vzz_1e21_V_per_m2": -0.69, "asymmetry": 0.12, "isotope": "43Ca", "quadrupole_coupling_size_MHz": 0.677, "highest_NQR_line_MHz": 0.145}, "Ca2": {"Vzz_1e21_V_per_m2": 0.5, "asymmetry": 0.8, "isotope": "43Ca", "quadrupole_coupling_size_MHz": 0.492, "highest_NQR_line_MHz": 0.098}, "Cd": {"Vzz_1e21_V_per_m2": -1.84, "asymmetry": 0.79}, "Br1": {"Vzz_1e21_V_per_m2": 10.9, "asymmetry": 0.17, "isotope": "79Br", "quadrupole_coupling_size_MHz": 81.5, "highest_NQR_line_MHz": 40.9}, "Br2": {"Vzz_1e21_V_per_m2": -15.4, "asymmetry": 0.89, "isotope": "79Br", "quadrupole_coupling_size_MHz": 115, "highest_NQR_line_MHz": 64.8}, "Cl": {"Vzz_1e21_V_per_m2": -4.85, "asymmetry": 0.64, "Vzz_axis": "at 82° to its shortest bond (to Ca)", "isotope": "35Cl", "quadrupole_coupling_size_MHz": 9.58, "highest_NQR_line_MHz": 5.11}}}, "structure": {"cell": {"a": 13.977, "b": 8.19, "c": 6.286, "beta": 93.83}, "sites": [["Ca", "2a", 0, 0, 0], ["Ca", "4f", 0.25, 0.25, 0.5], ["Cd", "2d", 0, 0.5, 0.5], ["Br", "4i", 0.3454, 0, 0.7499], ["Br", "8j", 0.087, 0.2551, 0.7558], ["Cl", "4i", 0.1667, 0, 0.2605]], "relaxed_in": "r²SCAN+rVV10", "starting_structure": "a calculated one from the Alexandria database"}, "ground_state": {"method": "r²SCAN+rVV10", "program": "dft", "energy_above_hull_meV_per_atom": 25, "magnetic_order": "none"}, "notes_on_the_results": {"notes": ["By Löwdin's projections, Cl's p orbital along the axis of Vzz holds 1.90 electrons, and the two across it 1.83 each on average. These counts move charge from anions to cations, so they compare only between sites with like neighbours, and to about 0.03 electron. In our tests an imbalance of under 0.2 electron followed the gradient poorly.", "Where the asymmetry is near 1, Vzz's sign and axis say little."]}, "run_times": {"this_property": ["r²SCAN+rVV10 single point with electric field gradients (12 atoms, 120 k-points): 5 s on 16 vCPUs (AMD EPYC).", "r²SCAN+rVV10 single point (12 atoms, 120 k-points): 14 s on 16 vCPUs (Intel Xeon).", "Together these used 5.1 vCPU-minutes."]}}